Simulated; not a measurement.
{"formula": "MgSnN2", "space_group": "Pna2_1", "property": "point defect", "of": {"defect": "interstitial Sn"}, "method": {"name": "HSE06 supercell at one k-point, with the atoms held where r²SCAN left them after a search in PBEsol, and corrected for its size", "program": "VASP 6.6.1, with our DFT code for the band gap and the permittivities, and pydefect 0.10.1 for the correction", "known_error": "This sort of defect wasn't checked systematically, but donors' levels deeper than 0.1 eV were 0.3 eV from measured ones on average, and anion vacancies' 0.5 eV."}, "notes": ["Charges from +4 to −2 were calculated, in a supercell of 64 atoms whose images lie 10.6 Å apart. There, at one mean-value k-point, away from Γ, VASP relaxed 26 defect structures with PBEsol, and then, with r²SCAN, the best at each charge that the defect held. A relaxation stops, often at its first step in the second functional, once it is predicted to gain under 4 meV more in the first or 8 meV in the second, and that gain is counted. One that runs out of steps may have up to 50 meV left. The size correction (after Kumagai and Oba) uses a static permittivity of 8.8 to 10.4 by axis.", "Only its likeliest places were calculated, so a lower one may have been missed. Only the nearest neighbours are listed, so longer bonds may be left out.", "A shallow level's depth isn't the hybrid's own, since the model takes its mass and permittivity from the study in r²SCAN.", "The remaining notes are on the crystal's structure and ground state.", "The gap in r²SCAN is typically 20 to 30% too narrow, by our tests."], "caution": "Some of these results are doubtful; see the notes after them.", "values": {"host_band_gap_eV": 2.27, "stable_charges": [4, 2, 1, 0], "transition_levels": [{"charges": "+4/+2", "above_valence_band_eV": 1.16, "below_conduction_band_eV": 1.11}, {"charges": "+2/+1", "above_valence_band_eV": 2.15, "below_conduction_band_eV": 0.12, "kind": "shallow donor"}, {"charges": "+1/0", "above_valence_band_eV": 2.24, "below_conduction_band_eV": 0.03, "kind": "shallow donor"}]}, "structure": {"cell": {"a": 5.913, "b": 6.878, "c": 5.477}, "sites": [["Mg", "4a", 0.0831, 0.1246, 0], ["Sn", "4a", 0.0834, 0.6257, 0.0029], ["N", "4a", 0.0788, 0.6221, 0.382], ["N", "4a", 0.0852, 0.1276, 0.3843]], "relaxed_in": "r²SCAN", "starting_structure": "a calculated one from the Materials Project"}, "ground_state": {"method": "r²SCAN", "program": "our DFT code", "energy_above_hull_meV_per_atom": 0, "magnetic_order": "none"}, "notes_on_the_results": {"notes": ["VASP then ran HSE06 on five of the defect's structures and on the perfect cell, with the atoms held. Those are the states that were stable in r²SCAN or might become so, and the hybrid hasn't tested any other charge. The valence-band top is the perfect cell's highest level, moved by r²SCAN's step from its k-point to the true top, and the gap of 2.3 eV is HSE06's by our DFT code. These values leave out spin–orbit coupling, which hardly changes the ground state's gap.", "As the Fermi level rises through the gap, the defect's charge goes from +4 to +2, then +1, then 0. (+4/+2) lies 1.16 eV above the valence-band top and 1.11 eV below the conduction-band bottom. It takes more than one electron at once (negative U), and there the charge +3 lies 0.12 eV higher. (+2/+1) is shallow: no deeper state of its electron was found, and a hydrogen-like model with a calculated band mass of 0.19 free-electron masses binds it by roughly 0.12 eV. (+1/0) is shallow: no deeper state of its electron was found, and a hydrogen-like model with a calculated band mass of 0.19 free-electron masses binds it by roughly 0.029 eV. No negative state was found to be stable in the gap.", "Counting from the valence-band top, the study from r²SCAN's energies, in the same gap, has (+4/+2) at 1.17 eV; (+2/+1) shallow, about 0.12 eV from the conduction-band bottom by a hydrogen-like model; (+1/0) shallow, about 0.029 eV from the conduction-band bottom by a hydrogen-like model.", "At a charge of +2, it has 3 N at 2.14 to 2.35 Å, and 2 Mg atoms have moved 0.8 to 1.0 Å away from it. At a charge of +4, it has 5 N at 2.05 to 2.29 Å, and one Mg atom has moved 1.1 Å away from it.", "No search was made for a distortion that traps its electron on the host's atoms, and one so light is taken to stay free."]}, "run_times": {"this_property": ["Our DFT code, r²SCAN single point (16 atoms, 48 k-points): 25 s on 4 vCPUs (AMD EPYC 7R43).", "Our DFT code, HSE06 single point (16 atoms, 54 k-points): 64 s on 16 vCPUs (Intel Xeon).", "Our DFT code, r²SCAN single point with band energies (16 atoms, 108 k-points, bands at 4 k-points): 27 s on 4 vCPUs (Intel Xeon Platinum 8488C).", "Our DFT code, r²SCAN DFPT Γ-point phonons, permittivity and Born charges with their ground state (16 atoms, 72 k-points, 294-point k-mesh for the density and further k-points of its own for the field's response): 64 s on 16 vCPUs (AMD EPYC).", "pydefect, finite-size charge corrections, 32 runs: 1 to 3 s each on 4 vCPUs, summing to 70 s.", "Its runs, timed or not, include those on the perfect crystal, and the semilocal search for the defect's structures."]}}